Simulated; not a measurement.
{"formula": "Na4Ce3SnS8", "space_group": "R-3m", "property": "Mössbauer parameters", "of": {"nucleus": "119Sn"}, "method": {"name": "r²SCAN", "program": "dft", "known_error": "In our tests its isomer shifts missed 27 measured ones by 0.12 mm/s on average, and its splittings were typically a quarter off, and too large for tin(II)."}, "notes": ["The parameters are for atoms at rest. Velocities are for the γ ray of 23.87 keV. The splitting has the sign of eQVzz, for the excited level's tabulated quadrupole moment Q of −132 mb (Stone, IAEA, INDC(NDS)-0833, 2021).", "The hyperfine field rests on the calculated magnetic order, leaves out its orbital and dipolar parts, and isn't given as a value. At Sb in Pd₂MnSb it was 15% too large (Phys. Rev. C 13, OSTI 7362589).", "The isomer shift is against CaSnO₃ or SnO₂, from the density at the nucleus by a straight line that is fitted to the measured shifts of 27 sites. How well it ranks similar crystals hasn't been tested.", "Spin–orbit coupling is left out, which can move the gradients at and beside Ce and Sn. In our tests it moved some heavy elements' by next to nothing, and Bi's in Bi₂Se₃ by over half.", "The gradients are those of the magnetic state, whose order, uneven filling of the orbitals or slight distortion can give a site a gradient or an asymmetry that the structure's symmetry forbids.", "The remaining notes are on the crystal's structure and ground state.", "r²SCAN leaves the 4f electron of trivalent Ce at the Fermi level, which can make an insulator a metal. A partly filled 4f shell has several states in r²SCAN, and a calculation can end in one that is up to 0.1 eV per atom above the lowest.", "r²SCAN can give a metal moments that are too large, or that the real one lacks, and can choose the wrong order."], "caution": "The crystal's structure or ground state is in some doubt; see the notes after the results.", "structure": {"cell": {"a": 8.278, "c": 19.681}, "sites": [["Na", "3a", 0, 0, 0], ["Na", "9e", 0.5, 0, 0], ["Ce", "9d", 0.5, 0, 0.5], ["Sn", "3b", 0, 0, 0.5], ["S", "6c", 0, 0, 0.2451], ["S", "18h", 0.1625, 0.8375, 0.0896]], "relaxed_in": "r²SCAN", "starting_structure": "a calculated one from the Alexandria database"}, "values": {"sites": {"Sn": {"isomer_shift_mm_per_s": 3.99, "quadrupole_splitting_mm_per_s": -0.03, "Vzz_1e21_V_per_m2": 0.35, "asymmetry": 0.18, "Vzz_axis": "at 53° to its shortest bond (to S)", "contact_hyperfine_field_T": null}}}, "ground_state": {"method": "r²SCAN", "program": "dft", "energy_above_hull_meV_per_atom": 17, "magnetic_order": "ferrimagnetic", "kind_of_order_is_decided_in_this_method": false}, "notes_on_the_results": {"notes": ["At Sn the calculation gives a contact hyperfine field of −4.2 T, counted as positive along the crystal's net spin moment.", "By Löwdin's projections, Sn's valence shell holds 1.90 s and 1.60 p electrons, of which the p orbital along the axis of Vzz holds 0.54 electrons, and the two across it 0.53 each on average. These counts move charge from anions to cations, so they compare only between sites with like neighbours, and to about 0.03 electron. In our tests an imbalance of under 0.2 electron followed the gradient poorly. In a few test crystals an s electron was worth about +3.6 mm/s of shift, and a p electron −0.4.", "The remaining notes are on the crystal's structure and ground state.", "The magnetic order is undecided, since the lowest states are too close to rank with confidence.", "The magnetic order is in doubt, since the runs that ranked the orders may have filled the orbitals differently.", "The ground state's Fermi level lies less than 0.1 eV below a gap of about 0.7 eV, with 1 hole between them for every 16 atoms."]}, "run_times": {"this_property": ["r²SCAN single point with electric field gradients, 2 runs (16 atoms, spin-polarised): 6.3 min (6×6×6 k-mesh) and 11 min (8×8×8 k-mesh) on 16 vCPUs (Intel Xeon).", "r²SCAN single point (16 atoms, 8×8×8 k-mesh, spin-polarised): 14 min on 16 vCPUs (Intel Xeon).", "Together these used 8.4 vCPU-hours."]}}